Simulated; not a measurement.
{"series": "The cleavage of NbAs-type NbP", "what_changes": "the plane", "about": "These values are gathered from the members' own records, and the series may have further members that aren't given here. A pair of members is compared in the methods that have both. The methods disagree on it if two put it in opposite orders, each by more than any stated margin, and it's otherwise too close to tell if one is within that margin. Signs are counted likewise. A percentage is null where the mean size is within the margin. Agreement between methods doesn't show that they're right.", "quantities": [{"quantity": "the lowest relaxed work of separation, in J/m²", "methods_and_checks": ["The work of separation is the energy to part the crystal at a cut, per unit area, and so is the sum of the two new faces' energies. The rigid one moves the two sides apart with no atom relaxed, and the traction is its slope with the opening. r²SCAN relaxed a member in VASP 6.6.1 (a patched build), and any other functional is a single point on its structures, strained to its own lattice but for HSE06 and r²SCAN+rVV10. The main method missed its check against published measurements, most of them taken from abstracts or at second hand: Griffith's toughness was off by 64% (1.3 MPa√m) at the median of 12 measured planes of metallic crystals, and too low in 9, as plastic flow adds to the real one, and the order was right in 60% of the pairs whose measurements differ by over 30%. The plane of lowest toughness was one that is seen to cleave most readily in 36 of 47 crystals."], "members": [{"member": "(0 0 1)", "note": "From either of two starts, a single point for PBEsol's value kept under half the moments of the state that it repeats, so it may be another magnetic state's. r²SCAN gave the host's atoms at the faces moments of up to 0.83 μB, though the crystal isn't a magnet. It tends to overstate metals' magnetism. Even in the plane's own cell, the clean faces are a reconstruction that the search found, and which may need heat to form. Relaxed as they were cut, their work without spin is 1.48 J/m², or 45%, higher.", "r2SCAN": 3.31, "PBEsol": 3.63, "RPBE": 2.77, "r2SCAN+rVV10": 3.82}, {"member": "(1 0 0)", "note": "No wider cell was searched. From either of two starts, a single point for PBEsol's value kept under half the moments of the state that it repeats, so it may be another magnetic state's. r²SCAN gave the host's atoms at the faces moments of up to 0.58 μB, though the crystal isn't a magnet. It tends to overstate metals' magnetism.", "r2SCAN": 5.23, "PBEsol": 5.75, "RPBE": 4.51, "r2SCAN+rVV10": 5.8}], "agreement": {"margin": 0.03, "all methods": {"on_each_member's_sign": {"agree": 2, "disagree": 0}, "on_each_pair's_order": {"agree": 1, "disagree": 0}}, "PBEsol against r2SCAN": {"on_each_member's_sign": {"agree": 2, "disagree": 0}, "on_each_pair's_order": {"agree": 1, "disagree": 0}, "mean_difference": 0.42, "mean_absolute_difference_as_percent_of_the_mean_size": 9.8, "mean_absolute_difference_in_changes_between_members_as_percent_of_their_mean_size": 10.4}, "RPBE against r2SCAN": {"on_each_member's_sign": {"agree": 2, "disagree": 0}, "on_each_pair's_order": {"agree": 1, "disagree": 0}, "mean_difference": -0.63, "mean_absolute_difference_as_percent_of_the_mean_size": 14.8, "mean_absolute_difference_in_changes_between_members_as_percent_of_their_mean_size": 9.4}, "r2SCAN+rVV10 against r2SCAN": {"on_each_member's_sign": {"agree": 2, "disagree": 0}, "on_each_pair's_order": {"agree": 1, "disagree": 0}, "mean_difference": 0.54, "mean_absolute_difference_as_percent_of_the_mean_size": 12.6, "mean_absolute_difference_in_changes_between_members_as_percent_of_their_mean_size": 3.1}}}, {"quantity": "the rigid work of separation, in J/m²", "methods_and_checks": ["The work of separation is the energy to part the crystal at a cut, per unit area, and so is the sum of the two new faces' energies. The rigid one moves the two sides apart with no atom relaxed, and the traction is its slope with the opening. r²SCAN relaxed a member in VASP 6.6.1 (a patched build), and any other functional is a single point on its structures, strained to its own lattice but for HSE06 and r²SCAN+rVV10. The main method missed its check against published measurements, most of them taken from abstracts or at second hand: Griffith's toughness was off by 64% (1.3 MPa√m) at the median of 12 measured planes of metallic crystals, and too low in 9, as plastic flow adds to the real one, and the order was right in 60% of the pairs whose measurements differ by over 30%. The plane of lowest toughness was one that is seen to cleave most readily in 36 of 47 crystals."], "members": [{"member": "(0 0 1)", "note": "From either of two starts, a single point for PBEsol's value kept under half the moments of the state that it repeats, so it may be another magnetic state's. r²SCAN gave the host's atoms at the faces moments of up to 0.83 μB, though the crystal isn't a magnet. It tends to overstate metals' magnetism. Even in the plane's own cell, the clean faces are a reconstruction that the search found, and which may need heat to form. Relaxed as they were cut, their work without spin is 1.48 J/m², or 45%, higher.", "r2SCAN": 4.81, "PBEsol": 5.14, "RPBE": 4.23, "r2SCAN+rVV10": 5.34}, {"member": "(1 0 0)", "note": "No wider cell was searched. From either of two starts, a single point for PBEsol's value kept under half the moments of the state that it repeats, so it may be another magnetic state's. r²SCAN gave the host's atoms at the faces moments of up to 0.58 μB, though the crystal isn't a magnet. It tends to overstate metals' magnetism.", "r2SCAN": 5.92, "PBEsol": 6.23, "RPBE": 5.17, "r2SCAN+rVV10": 6.47}], "agreement": {"margin": 0.03, "all methods": {"on_each_member's_sign": {"agree": 2, "disagree": 0}, "on_each_pair's_order": {"agree": 1, "disagree": 0}}, "PBEsol against r2SCAN": {"on_each_member's_sign": {"agree": 2, "disagree": 0}, "on_each_pair's_order": {"agree": 1, "disagree": 0}, "mean_difference": 0.32, "mean_absolute_difference_as_percent_of_the_mean_size": 6.0, "mean_absolute_difference_in_changes_between_members_as_percent_of_their_mean_size": 1.8}, "RPBE against r2SCAN": {"on_each_member's_sign": {"agree": 2, "disagree": 0}, "on_each_pair's_order": {"agree": 1, "disagree": 0}, "mean_difference": -0.665, "mean_absolute_difference_as_percent_of_the_mean_size": 12.4, "mean_absolute_difference_in_changes_between_members_as_percent_of_their_mean_size": 15.3}, "r2SCAN+rVV10 against r2SCAN": {"on_each_member's_sign": {"agree": 2, "disagree": 0}, "on_each_pair's_order": {"agree": 1, "disagree": 0}, "mean_difference": 0.54, "mean_absolute_difference_as_percent_of_the_mean_size": 10.1, "mean_absolute_difference_in_changes_between_members_as_percent_of_their_mean_size": 1.8}}}, {"quantity": "the peak of the rigid traction, in GPa", "methods_and_checks": ["The work of separation is the energy to part the crystal at a cut, per unit area, and so is the sum of the two new faces' energies. The rigid one moves the two sides apart with no atom relaxed, and the traction is its slope with the opening. r²SCAN relaxed a member in VASP 6.6.1 (a patched build), and any other functional is a single point on its structures, strained to its own lattice but for HSE06 and r²SCAN+rVV10. The main method missed its check against published measurements, most of them taken from abstracts or at second hand: Griffith's toughness was off by 64% (1.3 MPa√m) at the median of 12 measured planes of metallic crystals, and too low in 9, as plastic flow adds to the real one, and the order was right in 60% of the pairs whose measurements differ by over 30%. The plane of lowest toughness was one that is seen to cleave most readily in 36 of 47 crystals."], "members": [{"member": "(0 0 1)", "note": "From either of two starts, a single point for PBEsol's value kept under half the moments of the state that it repeats, so it may be another magnetic state's. r²SCAN gave the host's atoms at the faces moments of up to 0.83 μB, though the crystal isn't a magnet. It tends to overstate metals' magnetism. Even in the plane's own cell, the clean faces are a reconstruction that the search found, and which may need heat to form. Relaxed as they were cut, their work without spin is 1.48 J/m², or 45%, higher.", "r2SCAN": 33.1, "PBEsol": 34.9, "RPBE": 30.0, "r2SCAN+rVV10": 34.4}, {"member": "(1 0 0)", "note": "No wider cell was searched. From either of two starts, a single point for PBEsol's value kept under half the moments of the state that it repeats, so it may be another magnetic state's. r²SCAN gave the host's atoms at the faces moments of up to 0.58 μB, though the crystal isn't a magnet. It tends to overstate metals' magnetism.", "r2SCAN": 38.6, "PBEsol": 40.8, "RPBE": 35.4, "r2SCAN+rVV10": 39.9}], "agreement": {"margin": 0.3, "all methods": {"on_each_member's_sign": {"agree": 2, "disagree": 0}, "on_each_pair's_order": {"agree": 1, "disagree": 0}}, "PBEsol against r2SCAN": {"on_each_member's_sign": {"agree": 2, "disagree": 0}, "on_each_pair's_order": {"agree": 1, "disagree": 0}, "mean_difference": 2.0, "mean_absolute_difference_as_percent_of_the_mean_size": 5.6, "mean_absolute_difference_in_changes_between_members_as_percent_of_their_mean_size": 7.3}, "RPBE against r2SCAN": {"on_each_member's_sign": {"agree": 2, "disagree": 0}, "on_each_pair's_order": {"agree": 1, "disagree": 0}, "mean_difference": -3.15, "mean_absolute_difference_as_percent_of_the_mean_size": 8.8, "mean_absolute_difference_in_changes_between_members_as_percent_of_their_mean_size": 1.8}, "r2SCAN+rVV10 against r2SCAN": {"on_each_member's_sign": {"agree": 2, "disagree": 0}, "on_each_pair's_order": {"agree": 1, "disagree": 0}, "mean_difference": 1.3, "mean_absolute_difference_as_percent_of_the_mean_size": 3.6, "mean_absolute_difference_in_changes_between_members_as_percent_of_their_mean_size": 0.0}}}, {"quantity": "Griffith's toughness at its least, in MPa√m", "methods_and_checks": ["The work of separation is the energy to part the crystal at a cut, per unit area, and so is the sum of the two new faces' energies. The rigid one moves the two sides apart with no atom relaxed, and the traction is its slope with the opening. r²SCAN relaxed a member in VASP 6.6.1 (a patched build), and any other functional is a single point on its structures, strained to its own lattice but for HSE06 and r²SCAN+rVV10. The main method missed its check against published measurements, most of them taken from abstracts or at second hand: Griffith's toughness was off by 64% (1.3 MPa√m) at the median of 12 measured planes of metallic crystals, and too low in 9, as plastic flow adds to the real one, and the order was right in 60% of the pairs whose measurements differ by over 30%. The plane of lowest toughness was one that is seen to cleave most readily in 36 of 47 crystals."], "members": [{"member": "(0 0 1)", "note": "From either of two starts, a single point for PBEsol's value kept under half the moments of the state that it repeats, so it may be another magnetic state's. r²SCAN gave the host's atoms at the faces moments of up to 0.83 μB, though the crystal isn't a magnet. It tends to overstate metals' magnetism. Even in the plane's own cell, the clean faces are a reconstruction that the search found, and which may need heat to form. Relaxed as they were cut, their work without spin is 1.48 J/m², or 45%, higher.", "r2SCAN": 0.93}, {"member": "(1 0 0)", "note": "No wider cell was searched. From either of two starts, a single point for PBEsol's value kept under half the moments of the state that it repeats, so it may be another magnetic state's. r²SCAN gave the host's atoms at the faces moments of up to 0.58 μB, though the crystal isn't a magnet. It tends to overstate metals' magnetism.", "r2SCAN": 1.24}]}]}